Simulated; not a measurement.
{"formula": "CsH", "space_group": "Fm-3m", "property": "dielectric response", "method": {"name": "r²SCAN perturbation theory for the field, and r²SCAN+rVV10 finite displacements for the vibrations, at 0 K", "program": "dft", "known_error": "In our tests against measurements, in r²SCAN, electronic permittivities of main-group and closed-shell compounds were typically 4% too high (65 crystals), and static ones under 20 were 4% off (85, mostly measured at room temperature)."}, "notes": ["The indices and the reflectance, at normal incidence, hold well below the gap and above the vibrations, and the polarisability is by Clausius and Mossotti's relation.", "The listed frequencies are harmonic, at Γ and transverse, with each degenerate set given once. Stability away from Γ wasn't calculated.", "The remaining notes are on the crystal's structure and ground state.", "A real form can lie above another if it is made at high pressure or temperature. DFT can also misrank two forms, as r²SCAN puts rutile above anatase, and hcp Co above bcc.", "The gap in r²SCAN+rVV10 is typically 20 to 30% too narrow, by our tests."], "structure": {"cell": {"a": 6.288}, "sites": [["Cs", "4a", 0, 0, 0], ["H", "4b", 0.5, 0.5, 0.5]], "relaxed_in": "r²SCAN+rVV10", "starting_structure": "a measured one from the Crystallography Open Database"}, "values": {"static_permittivity": 8.08, "electronic_permittivity": 2.93, "ionic_permittivity": 5.14, "refractive_index": 1.71, "principal_refractive_indices": [1.713, 1.713, 1.713], "birefringence": 0.0, "reflectance_below_the_gap": 0.069, "electronic_polarisability_Å3_per_formula_unit": 5.82, "static_permittivity_tensor": [[8.08, 0, 0], [0, 8.08, 0], [0, 0, 8.08]], "electronic_permittivity_tensor": [[2.93, 0, 0], [0, 2.93, 0], [0, 0, 2.93]], "born_charges_e": [{"site": "Cs", "mean": 1.12}, {"site": "H", "mean": -1.12}], "infrared_active_frequencies_cm-1": [438], "permittivity_that_each_adds": [5.14], "other_optical_frequencies_cm-1": [], "highest_polar_longitudinal_frequency_cm-1": 726}, "measured": ["Measured: refractive index 1.28 (at 589 nm)."], "ground_state": {"method": "r²SCAN+rVV10", "program": "dft", "energy_above_hull_meV_per_atom": 6, "magnetic_order": "none"}, "notes_on_the_results": {"notes": ["The ions' part of the static permittivity comes from the vibration at 438 cm⁻¹, whose kinetic energy is 99% H.", "The structure's symmetry forbids piezoelectricity.", "The remaining notes are on the crystal's structure and ground state.", "The crystal lies 6 meV per atom above another structure of this formula, one from the Materials Project in space group Pm-3m."]}, "run_times": {"this_property": ["r²SCAN+rVV10 finite-difference Γ-point phonons with their ground state (2 atoms, 6×6×6 k-mesh): 11 s on 4 vCPUs (Intel Xeon).", "r²SCAN DFPT permittivity and Born charges with their ground state (2 atoms, 6×6×6 k-mesh, further k-points of its own for the field's response): 11 s on 4 vCPUs (AMD EPYC).", "Together these used 88 vCPU-seconds."]}}